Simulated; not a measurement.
{"formula": "TiNi", "space_group": "Pm-3m", "property": "relaxed structure and ground state", "method": {"name": "MS2", "program": "VASP 6.6.1", "in_general": "The crystal is relaxed with density functional theory in VASP, a plane-wave PAW code, using MS2, a meta-GGA functional, with spin. DFT starts from a learned potential's guess (PET-MAD or PET-OMat) where that lies near the starting structure, and from the starting structure too where the guess goes far. A few collinear magnetic orders are tried wherever a moment survives, and the relaxation keeps the starting symmetry unless such an order lowers it. All this is at 0 K, for perfectly ordered crystals, without zero-point energy, spin–orbit coupling, a Hubbard U or long-range dispersion forces. VASP gives the energies, forces and stresses, and our own optimiser moves the atoms and the cell, with the stress corrected for the finite cutoff. In our tests, runs on one structure settled in states up to 0.17 eV per atom apart, and volumes were up to 8% too small.", "caveats": ["In our tests on magnetic metals, MS2's runs in VASP on one structure settled in states up to 0.17 eV per atom apart."]}, "structure": {"cell": {"a": 2.987}, "sites": [["Ti", "1a", 0, 0, 0], ["Ni", "1b", 0.5, 0.5, 0.5]], "relaxed_in": "MS2", "starting_structure": "a calculated one from the Materials Project", "before_relaxation": {"space_group": "Pm-3m", "cell": {"a": 2.988}, "sites": [["Ti", "1a", 0, 0, 0], ["Ni", "1b", 0.5, 0.5, 0.5]]}}, "values": {"volume_Å3_per_atom": 13.32, "density_g_per_cm3": 6.64, "formation_energy_eV_per_atom": -0.325, "band_gap_eV": 0.0, "magnetic_order": "antiferromagnetic", "net_spin_moment_μB_per_formula_unit": 0.0, "largest_atomic_spin_moment_μB": 0.59}, "notes_on_the_results": {"notes": ["Relaxed TiNi: space group Pm-3m, 2 atoms in the primitive cell, 13.32 Å³ per atom, 6.64 g/cm³", "Neighbours: Ti has 8 Ni at 2.59 Å and 6 Ti at 2.99 Å. Ni has 8 Ti at 2.59 Å and 6 Ni at 2.99 Å.", "Formation energy: −0.325 eV per atom, from hcp Ti (space group P6_3/mmc) and ferromagnetic fcc Ni (space group Fm-3m).", "Magnetism: antiferromagnetic, with no net moment. Spins are opposed in all of the Ni–Ni pairs at 2.99 Å and in none at 4.22 Å. The spins form alternating (111) layers, 1.7 Å apart. The moments within atomic spheres, whose radii are about 0.4 of each atom's shortest bond and so grow with it, are Ni ±0.59 μB. DFT often gives a metal weak moments that the real one lacks, so these may not be real.", "This is the lowest state found from seven collinear starts. On the structure relaxed from parallel spins, rougher runs with fewer k-points give the states these energies in meV per Ni, by the share of Ni–Ni pairs that are opposed: this order (all at 2.98 Å), −7.6; no moments, 0. With each relaxed and with the full k-points, this state lies 5.3 meV per Ni below the state without moments.", "Band gap (MS2): none, so it is a metal. The density of states at the Fermi level, averaged over about 0.1 eV, is 1.16 per eV per atom."]}, "run_times": {"this_calculation": ["VASP, MS2 single point, 9 runs (light settings): from 49 s (2 atoms, 1,458 k-points) to 25 min (4 atoms, 1,024 k-points, spin-polarised) on 4 vCPUs (AMD EPYC), summing to 44 min.", "The learned potential PET-OMat, finite-difference Hessian to precondition DFT's relaxation, 5 runs: from 7 s (2 atoms) to 11 s (4 atoms) on 4 vCPUs (AMD EPYC), summing to 47 s.", "VASP, MS2 relaxation, 3 runs (2 atoms, 3 steps): from 2.3 min (2,048 k-points) to 3.0 min (4,394 k-points) on 4 vCPUs, summing to 8.1 min.", "VASP, MS2 relaxation, 2 runs (4 atoms, 13×13×13 k-mesh, spin-polarised): 16 min (3 steps) and 24 min (10 steps) on 16 vCPUs (AMD EPYC).", "VASP, MS2 single point with band energies, 2 runs (4 atoms, 13×13×13 k-mesh, bands at 83 k-points, spin-polarised): 12 to 16 min each on 16 vCPUs.", "Together these used 22 vCPU-hours."]}}